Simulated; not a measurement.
{"formula": "Ag2InSe3", "space_group": "Fdd2", "property": "electric field gradients and quadrupole couplings", "method": {"name": "r²SCAN+rVV10", "program": "dft", "known_error": "In our tests on 74 crystals, 83 quadrupole couplings of various elements lay typically 10% from the measured ones, and within 25% four times in five, though small ones can be far off."}, "notes": ["The gradients are for atoms at rest. Vzz is the tensor's principal value of largest size. A coupling is the size of eQVzz/h, for the isotope's tabulated quadrupole moment Q (Stone, IAEA, INDC(NDS)-0833, 2021). A site's number counts its element's sites in the structure's order.", "Spin–orbit coupling is left out, which can move the gradients at and beside In. In our tests it moved some heavy elements' by next to nothing, and Bi's in Bi₂Se₃ by over half."], "caution": "Some of these results are doubtful; see the notes after them.", "structure": {"cell": {"a": 8.464, "b": 25.432, "c": 11.949}, "sites": [["Ag", "8a", 0, 0, 0], ["Ag", "8a", 0, 0, 0.4973], ["Ag", "16b", 0.0029, 0.1667, 0.4935], ["In", "16b", 0.0112, 0.3325, 0.4964], ["Se", "16b", 0.0013, 0.2503, 0.8716], ["Se", "16b", 0.005, 0.4163, 0.3693], ["Se", "16b", 0.0074, 0.4172, 0.8742]], "relaxed_in": "r²SCAN+rVV10", "starting_structure": "a calculated one from the Alexandria database"}, "values": {"sites": {"Ag1": {"Vzz_1e21_V_per_m2": -0.62, "asymmetry": 0.16}, "Ag2": {"Vzz_1e21_V_per_m2": 0.92, "asymmetry": 0.88}, "Ag3": {"Vzz_1e21_V_per_m2": 1.09, "asymmetry": 0.33}, "In": {"Vzz_1e21_V_per_m2": -3.13, "asymmetry": 0.68, "Vzz_axis": "at 31° to its shortest bond (to Se)", "isotope": "115In", "quadrupole_coupling_size_MHz": 58.5, "highest_NQR_line_MHz": 9.37}, "Se1": {"Vzz_1e21_V_per_m2": 8.77, "asymmetry": 0.76}, "Se2": {"Vzz_1e21_V_per_m2": -14.2, "asymmetry": 0.67}, "Se3": {"Vzz_1e21_V_per_m2": 7.5, "asymmetry": 0.15}}}, "ground_state": {"method": "r²SCAN+rVV10", "program": "dft", "energy_above_hull_meV_per_atom": 70, "magnetic_order": "none"}, "notes_on_the_results": {"notes": ["By Löwdin's projections, In's p orbital along the axis of Vzz holds 0.54 electrons, and the two across it 0.52 each on average. These counts move charge from anions to cations, so they compare only between sites with like neighbours, and to about 0.03 electron. In our tests an imbalance of under 0.2 electron followed the gradient poorly.", "At Ag1, Ag2, Ag3, Se1, Se2 and Se3, a coarser mesh of k-points may change the gradient by up to a quarter, or by 0.04 × 10²¹ V/m² where it is small.", "Where the asymmetry is near 1, Vzz's sign and axis say little."]}, "run_times": {"this_property": ["r²SCAN+rVV10 single point with electric field gradients, 2 runs (24 atoms): 66 s (135 k-points) and 88 s (288 k-points) on 16 vCPUs (AMD EPYC).", "r²SCAN+rVV10 single point (24 atoms, 135 k-points): 90 s on 16 vCPUs (AMD EPYC).", "Together these used 65 vCPU-minutes."]}}